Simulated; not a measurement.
{"step": "MoOCl4* → MoCl4* + O*", "covered_by": "Cl*, 8 in the cell, or 7.2 a nm²", "face": "Mo(321)", "about": "Part of a network of reactions for the thermal atomic layer deposition of Mo on itself. The slab was cut from the crystal at rev-vdW-DF2's lattice (a = 3.149 Å), and is 8.2 Å thick, with its lowest 45% of atoms held. It has narrow (110) terraces, between close-packed steps. In rev-vdW-DF2's tests of this slab with Cl, CO and an adatom, a finer k-mesh than the energies' moved an energy of adsorption by up to 0.02 eV (0.9%), a wider cell (where the site was the same) by 0.010 eV (0.5%), and more held layers by 0.007 eV (0.4%), where the percentages are of those energies' mean size.", "method": "Plane-wave PAW DFT in our DFT code. rev-vdW-DF2 made the structures and vibrations, from starts that learned potentials proposed, and r²SCAN+rVV10, optB88-vdW and RPBE are single points on those structures. optB88-vdW is close kin to rev-vdW-DF2, so their agreement shows little. RPBE has no dispersion, so it binds large fragments too weakly, to the slab and to each other. A star marks what is adsorbed. Energies are electronic, with no zero-point energy unless they say so. PET-MAD ran with D3 dispersion. The slab is Mo66, with its lowest 30 atoms held, in a cell of 1.11 nm² by 25 Å, with a dipole correction. Its k-mesh is 2×2 shifted for structures and 3×3 for energies, which are extrapolated from a Gaussian smearing of 0.2 eV. Each energy had a search for lower electronic states. rev-vdW-DF2's also tested for a magnet, and the other methods have spin only where it found one. In a bond or a structure the slab's atoms are marked (s) and the layer's (l), and z is from the slab's highest atom under the layer alone. Atoms count as bonded within 1.22 times the sum of their covalent radii plus 0.1 Å, and hollows of different stacking aren't told apart. Wavenumbers are with the slab held still, so by the reduced mass the stretch of a bond to one of its atoms is too low, by up to about half where that atom is much the lighter. The layer is held still too, so the stretch of a heavy atom's bond to one of its light atoms can be several times too low. The layer's copies are spectators, and whatever the equation names is added to them. Every structure has that same count, which stay whole on the slab but are arranged anew, and its energy is taken against the layer alone, as its own search arranged it, which needn't be the lowest way. What is added can squeeze the spectators into the rest of a small cell, which can cost more than on a wide face at this coverage. Only a metal atom that is added, bare or in a complex, may bond to spectators, and not if one of its ligands is their like. Any other bond to one counts as another species, and so as another step. Whether such a layer would form, or last at a process's temperature, isn't tested here. Each reactant and product is at its lowest found, in a cell of its own with the whole layer. But MoOCl4* was sought by landing the free molecule, so a lower form may lie behind a barrier. A path may pass through such a form, and the values still count from the given one.", "the_layer_alone_in_rev-vdW-DF2": {"copies_by_their_bonds": {"Cl to 2 Mo": 5, "Cl to 3 Mo": 3}}, "search": "The learned potential PET-MAD began 18 scans and 40 guesses with the bonds half made, tried tops in 32 further arrangements of the spectators, and refined the lowest. DFT tried 3 of its lowest paths, and a lower one may exist. Moves between sites, of the spectators too, are taken to be faster than the step.", "known_errors": ["Against 15 barriers of small molecules on Ru, Rh, Ir and NiAl, derived from measurements (three are those of functionals that match molecular beams, one of them RPBE), the mean absolute error was 0.41 eV (46% of the mean size) in rev-vdW-DF2, 0.50 (55%) in r²SCAN+rVV10, 0.35 (39%) in optB88-vdW and 0.16 (18%) in RPBE. On average rev-vdW-DF2 put the 7 from the gas 0.56 eV (77%) too low, the 5 splittings on the surface 0.29 eV (31%) too low and the 3 recombinations 0.28 eV (22%) too high. In rev-vdW-DF2, 29 differences between them of over 0.2 eV (0.87 on average) were 58% off, and 86% had the right sign. So rev-vdW-DF2 missed our pass mark (0.2 eV and 25%, with differences under 50% off and 85% right in sign). RPBE met it. Trends between faces are barely tested. No measured case had a halogen, a precursor or a large ligand, or was on Mo or a silicide.", "In all 26 whole reactions that were checked against tabulated enthalpies (of metal halides, carbonyls and RuO₄), all four methods put the way from the gaseous precursor to the film too far uphill, by a mean 1.6 to 1.9 eV a molecule (47% to 57% of the mean size). Their spread doesn't show this error, and how it's shared among the steps is unknown.", "That check is of clean faces. Among spectators only two values were checked, water's binding among O on Ru and CO's barrier to burning among O on Rh (with 0.44 of a layer, against the measured 0.5), and the mean absolute error was 0.18 eV (20% of the mean size) in rev-vdW-DF2, 0.33 (37%) in r²SCAN+rVV10, 0.18 (21%) in optB88-vdW and 0.27 (30%) in RPBE. These are too few for a pass.", "A lower arrangement may exist. A fragment that is no step's reactant has seldom had such a start.", "Of 161 random states and tops on covered faces, a search twice as long from another seed found one lower by over 0.1 eV for 29 (18%), by 1.12 eV at most, and only a higher one for 25. It found one for 1 of the 2 that had none.", "In 14 random cases with no spin in the narrower cells, VASP's r²SCAN+rVV10 gave the saddles' heights over their two ends within 0.008 eV of this program's on average (1.0% of their mean size), and 0.04 eV at worst."], "outcome": "The top is a saddle that was converged on DFT's forces, with a negative curvature along its mode. DFT relaxations from its two sides gave the structures before and after it. Those could stop at 0.05 eV/Å, so either may be a shelf and no true minimum.", "top_above_the_reactants_eV": {"covered": {"rev-vdW-DF2": 0.05, "r²SCAN+rVV10": 0.0, "optB88-vdW": 0.07, "RPBE": 0.39, "range": "0.39 eV, 306% of their mean size (0.07 eV without RPBE)"}}, "top_above_the_free_molecule_eV": {"covered": {"rev-vdW-DF2": -2.86, "r²SCAN+rVV10": -3.41, "optB88-vdW": -2.51, "RPBE": 0.89, "range": "4.30 eV, 178% of their mean size (0.90 eV without RPBE)", "signs": "differ, but only by RPBE's"}}, "top_above_the_products_eV": {"covered": {"rev-vdW-DF2": 1.46, "r²SCAN+rVV10": 1.62, "optB88-vdW": 1.4, "RPBE": 1.45, "range": "0.22 eV, 15% of their mean size (0.22 eV without RPBE)"}}, "reaction_energy_eV": {"covered": {"rev-vdW-DF2": -1.41, "r²SCAN+rVV10": -1.63, "optB88-vdW": -1.33, "RPBE": -1.06, "range": "0.57 eV, 42% of their mean size (0.30 eV without RPBE)", "signs": "agree"}, "clean": {"rev-vdW-DF2": -0.59, "r²SCAN+rVV10": -0.71, "optB88-vdW": -0.64, "RPBE": -0.64}}, "rates": {"about": "By transition-state theory, at kT/h over the highest in free energy of the top and the two sides, with no tunnelling, diffusion or count of equivalent paths. Where two fragments meet, a constant is per site, and is to be multiplied by both coverages. The adsorbate's atoms vibrate harmonically on a rigid slab, with imaginary modes and those under 50 cm⁻¹ raised to that, which understates the entropy of what is loosely bound. They leave out the layer's own vibrations and the entropy of its arrangements.", "°C": [200, 300, 400], "forward": {"rev-vdW-DF2_zero_point_change_to_the_top_eV": -0.02, "rev-vdW-DF2_prefactor_over_the_top_at_300_°C_per_s": "4.2e+12", "log10_rate_constant_per_s": {"rev-vdW-DF2": [12.3, 12.4, 12.4], "r²SCAN+rVV10": [12.9, 12.9, 12.9], "optB88-vdW": [12.1, 12.2, 12.3], "RPBE": [8.7, 9.4, 9.9], "range": [4.2, 3.5, 3.0], "range_without_RPBE": [0.8, 0.7, 0.6]}}, "backward": {"rev-vdW-DF2_zero_point_change_to_the_top_eV": 0.01, "rev-vdW-DF2_prefactor_over_the_top_at_300_°C_per_s": "1.3e+12", "log10_rate_constant_per_s": {"rev-vdW-DF2": [-3.5, -0.8, 1.1], "r²SCAN+rVV10": [-5.3, -2.2, -0.1], "optB88-vdW": [-2.9, -0.3, 1.5], "RPBE": [-3.4, -0.7, 1.2], "range": [2.4, 1.9, 1.6], "range_without_RPBE": [2.4, 1.9, 1.6]}}, "from_the_gas": {"about": "Of an ideal gas that is trapped at every collision, and then either leaves or takes this step, on 15 sites a nm². It assumes a free way to where the path begins, which may be a ready hole in the layer, so the real chance may be orders of magnitude lower.", "collisions_per_site_and_s_at_10_Pa": [5100.0, 4600.0, 4300.0], "log10_chance_per_collision_if_the_way_in_is_free": {"rev-vdW-DF2": [0.0, 0.0, 0.0], "r²SCAN+rVV10": [0.0, 0.0, 0.0], "optB88-vdW": [0.0, 0.0, 0.0], "RPBE": [-16.8, -15.0, -13.7], "range": [16.8, 15.0, 13.7], "range_without_RPBE": [0.0, 0.0, 0.0]}}}, "in_rev-vdW-DF2": {"apart": {"MoOCl4*": "Mo to 4 Mo; Cl to 2 Mo (×2); Cl to 3 Mo; O to 3 Mo", "MoCl4*": "Mo to 6 Mo; Cl to 3 Mo (×2); Cl to 1 Mo; Cl to 2 Mo", "O*": "O to 3 Mo"}, "along_the_path": {"before": {"eV_against_the_top_on_the_structures_mesh": -0.01, "parting_Mo1–O6_Å": 2.07, "bonded": "Mo to 6 Mo; Cl to 2 Mo (×2); Cl to 1 Mo; Cl to 3 Mo; O to 3 Mo"}, "top": {"eV_against_the_top_on_the_structures_mesh": 0.0, "parting_Mo1–O6_Å": 2.21, "bonded": "Mo to 6 Mo; Cl to 2 Mo (×2); Cl to 1 Mo; Cl to 3 Mo; O to 3 Mo"}, "after": {"eV_against_the_top_on_the_structures_mesh": -1.2, "parting_Mo1–O6_Å": 3.26, "bonded": "Mo to 6 Mo; Cl to 2 Mo (×3); Cl to 1 Mo; O to 3 Mo"}}, "at_the_top": {"bonds_to_the_slab_Å": {"Mo1–Mo(s)": [2.52, 2.64, 2.66, 3.16, 3.27, 3.41], "Cl2–Mo(s)": [2.49, 2.54], "Cl3–Mo(s)": [2.45], "Cl4–Mo(s)": [2.62, 2.63, 2.9], "Cl5–Mo(s)": [2.62, 2.78], "O6–Mo(s)": [2.03, 2.06, 2.08]}, "own_bonds_Å": {"Mo1–Cl2": 2.55, "Mo1–Cl3": 2.45, "Mo1–Cl4": 2.65, "Mo1–Cl5": 2.62, "Mo1–O6": 2.21}, "bader_charge_e": -2.24, "bader_charges_e": {"Mo1": 0.92, "Cl2": -0.5, "Cl3": -0.53, "Cl4": -0.53, "Cl5": -0.5, "O6": -1.1}, "work_function_eV": {"the_layer_alone": 5.08, "with_it": 4.99}, "wavenumbers_cm-1": "11i 84 121 136 154 164 174 183 209 214 225 226 245 281 291 402 441 522", "to_the_nearest_spectators_Å": ["Cl2–Cl(l) 2.90", "Cl4–Cl(l) 2.97", "Cl5–Cl(l) 3.01"], "structure_Å": "Mo1 0.00 0.00 0.70; Cl2 -0.94 -1.90 2.11; Cl3 2.19 -0.78 1.47; Cl4 1.32 2.11 1.58; Cl5 -2.23 0.72 1.86; O6 -0.96 1.80 -0.15; Mo(s) -0.18 -0.70 -1.72; Mo(s) -2.20 1.11 -1.66; Mo(s) 0.92 1.80 -1.00; Mo(s) 2.76 -0.16 -0.83; Mo(s) -0.29 -3.18 0.02; Mo(s) -2.28 -1.25 0.12; Mo(s) 1.64 4.10 -0.10; Mo(s) 3.69 2.23 -0.09; Mo(s) -4.30 0.50 0.02; Mo(s) -1.17 3.67 -0.92; Cl(l) 1.32 -3.68 1.76; Cl(l) 0.73 5.00 1.98; Cl(l) -4.35 -1.41 1.63"}}, "notes": ["The clean face's top is no saddle.", "Past the top further bonds part, to give MoCl3* + Cl* + O*, so the path doesn't end at the equation's products.", "In RPBE the reactant lies above the free molecule at this structure, so barriers and rates from that state mean little there."], "doubts": ["The barrier to getting through the layer from the gas has no estimate here, and may be what limits this step.", "Some of these results are doubtful; see the notes after them."], "notes_on_the_results": {"doubts": ["In rev-vdW-DF2 2 of 5 starts of MoOCl4* didn't stay as they were. The lowest of those became MoOCl3* + Cl*, 0.36 eV below the given state, which may be short-lived.", "On PET-MAD 9 of 56 starts of MoOCl4* broke up, so it may split where it reaches the slab, as most of those starts put it in a ready hole in the layer. Its state is only the lowest that stayed whole.", "On PET-MAD 50 of 64 starts of MoOCl4* on the clean face broke up, so it may split as it lands. Its state is only the lowest that stayed whole.", "In rev-vdW-DF2 2 of 6 starts of MoCl4* didn't stay as they were. The lowest of those became MoCl3* + Cl*, 0.35 eV below the given state, which may be short-lived.", "On PET-MAD 10 of 56 starts of MoCl4* broke up, so it may split where it reaches the slab, as most of those starts put it in a ready hole in the layer. Its state is only the lowest that stayed whole.", "In rev-vdW-DF2 1 of 5 starts of MoCl4* on the clean face didn't stay as they were. The lowest of those became MoCl2* + 2 Cl*, 1.58 eV below the given state, which may be short-lived.", "On PET-MAD 82 of 112 starts of MoCl4* on the clean face broke up, so it may split as it lands. Its state is only the lowest that stayed whole."]}, "run_times": ["a search for a fragment's layers with the learned potential PET-MAD (84 atoms): 1,745 s on 16 vCPUs (AMD EPYC).", "anneals by molecular dynamics, and relaxations with a learned potential, and not DFT (74 atoms): 164 s on one shared H100.", "relaxations with a learned potential, and not DFT (74 atoms): 1 s on one shared H100.", "rev-vdW-DF2 relaxation of a slab in our DFT code, 5 runs (74 atoms): 88 to 141 s each on 16 vCPUs (AMD EPYC).", "rev-vdW-DF2 single point on a slab in our DFT code, with a search for lower electronic states, 3 runs (74 to 80 atoms): 23 to 435 s each on 16 vCPUs (AMD EPYC).", "a search for a fragment's poses with the learned potential PET-MAD (72 atoms): 441 s on 16 vCPUs (AMD EPYC).", "a search for a step's saddles with the learned potential PET-MAD, 2 runs (72 to 80 atoms): 1,350 to 2,501 s each on 16 vCPUs (AMD EPYC).", "a search for a fragment's poses among spectators with the learned potential PET-MAD (80 atoms): 718 s on 16 vCPUs (AMD EPYC).", "rev-vdW-DF2 search for a saddle and its ends in our DFT code, with the learned potential PET-MAD choosing the steps (80 atoms): 1,749 s on 16 vCPUs (Intel Xeon).", "r²SCAN+rVV10 single point on a slab in our DFT code, with a search for lower electronic states, 2 runs (74 to 80 atoms): 156 to 201 s each on 16 vCPUs (AMD EPYC).", "optB88-vdW single point on a slab in our DFT code, with a search for lower electronic states, 2 runs (74 to 80 atoms): 71 to 78 s each on 16 vCPUs (AMD EPYC).", "RPBE single point on a slab in our DFT code, with a search for lower electronic states, 2 runs (74 to 80 atoms): 65 to 72 s each on 16 vCPUs (AMD EPYC, Intel Xeon).", "rev-vdW-DF2 force constants of an adsorbate by finite differences in our DFT code (80 atoms): 577 s on 16 vCPUs (AMD EPYC)."]}